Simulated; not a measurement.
{"formula": "Ti2Ru3As2", "space_group": "R3m", "property": "point defect", "of": {"defect": "Si on As's site", "site": ["As", "3a", 0, 0, 0.2523]}, "method": {"name": "HSE06 supercell at one k-point, with the atoms held where r²SCAN left them after a search in PBEsol, and corrected for its size", "program": "VASP 6.6.1, with our DFT code for the band gap and the permittivities, and pydefect 0.10.1 for the correction"}, "notes": ["Charges from +1 to −1 were calculated, in a supercell of 77 atoms whose images lie 11.1 Å apart. There, at one mean-value k-point, away from Γ, VASP relaxed nine defect structures with PBEsol, and then, with r²SCAN, the best at each charge that the defect held. A relaxation stops, often at its first step in the second functional, once it is predicted to gain under 4 meV more in the first or 8 meV in the second, and that gain is counted. One that runs out of steps may have up to 50 meV left. The size correction (after Kumagai and Oba) uses a static permittivity of 49 to 54 by axis. Of two sites it is on the one that is lowest at a charge of −1, by 0.70 eV in PBEsol. Its other charges were started only there, and on another site its levels may differ.", "This method can miss carriers that trap themselves on low-spin Co in its oxides, so it may miss one on Ru here, and a shallow level may in truth be deep.", "Only the nearest neighbours are listed, so longer bonds may be left out.", "A shallow level's depth isn't the hybrid's own, since the model takes its mass and permittivity from the study in r²SCAN."], "caution": "Some of these results are doubtful; see the notes after them.", "structure": {"cell": {"a": 4.211, "c": 20.565}, "sites": [["Ti", "3a", 0, 0, 0], ["Ti", "3a", 0, 0, 0.4889], ["Ru", "3a", 0, 0, 0.1227], ["Ru", "3a", 0, 0, 0.6173], ["Ru", "3a", 0, 0, 0.8719], ["As", "3a", 0, 0, 0.2523], ["As", "3a", 0, 0, 0.7403]], "relaxed_in": "r²SCAN", "starting_structure": "a calculated one from the Open Quantum Materials Database"}, "values": {"host_band_gap_eV": 0.89, "stable_charges": [0, -1], "transition_levels": [{"charges": "0/-1", "above_valence_band_eV": 0.0, "below_conduction_band_eV": 0.89, "kind": "shallow acceptor"}]}, "ground_state": {"method": "r²SCAN", "program": "our DFT code", "energy_above_hull_meV_per_atom": 29, "magnetic_order": "none"}, "notes_on_the_results": {"notes": ["VASP then ran HSE06 on two of the defect's structures and on the perfect cell, with the atoms held. Those are the states that were stable in r²SCAN or might become so, and the hybrid hasn't tested any other charge. The valence-band top is the perfect cell's highest level, moved by r²SCAN's step from its k-point to the true top, and the gap of 0.9 eV is HSE06's by our DFT code.", "As the Fermi level rises through the gap, the defect's charge goes from 0 to −1. (0/−1) is shallow: no deeper state of its hole was found, and a hydrogen-like model with a calculated band mass of 0.48 free-electron masses binds it by under 0.01 eV. No positive state was found to be stable in the gap.", "Counting from the valence-band top, the study from r²SCAN's energies, in the same gap, has (0/−1) shallow, under 0.01 eV from the valence-band top by a hydrogen-like model.", "At a charge of −1, it has 7 Ru at 2.51 to 2.62 Å and 3 Ti at 2.94 Å, where As had 7 Ru at 2.52 to 2.67 Å and 3 Ti at 2.95 Å.", "In HSE06 some of the charge is in a band at a charge of 0, so that state is left out.", "These further numbers aren't settled. A state at a charge of 0 isn't counted, since some of the charge is in a band. If it is counted, then by HSE06's own states, at 0 and −1, (0/−1) lies 0.15 eV inside the valence band. The energy of so spread a hole depends on the cell. At its one k-point, the perfect crystal's highest filled level lies 0.32 eV below the valence-band top, and the hole gains up to 0.11 eV by exchange with itself.", "The remaining notes are on the crystal's structure and ground state.", "At its size, the gap in r²SCAN is typically 20 to 40% too narrow, by our tests, and can be under half the real one."], "on_the_method": {"known_error": "Only two deep acceptors' levels were checked, which were 0.06 and 0.13 eV deeper than measured."}}, "run_times": {"this_property": ["Our DFT code, r²SCAN single point (7 atoms, 108 k-points): 7 s on 4 vCPUs (Intel Xeon).", "Our DFT code, HSE06 single point with band energies (7 atoms, 196 k-points, bands at 2 k-points): 60 s on 16 vCPUs (Intel Xeon).", "Our DFT code, r²SCAN single point with band energies (7 atoms, 196 k-points, bands at 4 k-points): 10 s on 4 vCPUs (Intel Xeon).", "Our DFT code, r²SCAN DFPT Γ-point phonons, permittivity and Born charges with their ground state (7 atoms, 392 k-points, further k-points of its own for the field's response): 32 s on 16 vCPUs (AMD EPYC).", "pydefect, finite-size charge corrections, 9 runs: 2 to 3 s each on 4 vCPUs (AMD EPYC), summing to 20 s.", "Its runs, timed or not, include those on the perfect crystal, and the semilocal search for the defect's structures."]}}